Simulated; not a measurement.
{"formula": "TaMnFe4", "space_group": "F-43m", "property": "magnetic ground state among collinear orders", "method": {"name": "r²SCAN", "program": "dft", "known_error": "On metals of V to Ni other than oxides and halides in our tests, it told rightly whether a magnet has a net moment or is an antiferromagnet in 82 of 96, made strong magnets' net moments 14% too large on average, and gave moments to 13 of 22 that have no magnetic order. Its competing phases and elements may have used one too. Put on one zero, their energies agreed within 0.13 meV per atom in nine of ten, but about one magnetic run in fifty ended in another state."}, "notes": ["The moments are spins alone, and a site's is that within a sphere whose radius is about 0.4 of its atom's shortest bond.", "The values with spin–orbit coupling rest on a further run, with no atom moved and the spins started along c. All the others leave it out.", "Moments that are too large can reverse the polarisation's sign, as they do in iron.", "In our tests r²SCAN made most magnetic metals' net moments too large, a few by over half. A weak moment can be several times too large, and even a large one may not be real.", "The magnetic orders were compared without spin–orbit coupling, which is strong on Ta, and can change which is lowest."], "caution": "Some of these results are doubtful; see the notes after them.", "structure": {"cell": {"a": 6.78}, "sites": [["Ta", "4a", 0, 0, 0], ["Mn", "4c", 0.25, 0.25, 0.25], ["Fe", "16e", 0.6244, 0.6244, 0.6244]], "relaxed_in": "r²SCAN", "starting_structure": "a calculated one from the Alexandria database"}, "values": {"magnetic_order": "ferrimagnetic", "kind_of_order_is_decided_in_this_method": true, "net_moment_μB_per_formula_unit": 11.88, "magnetisation_T": 1.78, "site_moments_μB": {"Ta": -0.79, "Mn": 3.61, "Fe": 2.48}, "spin_polarisation_at_fermi_level_percent": -3, "with_spin_orbit": {"sizes_of_spin_moments_μB": {"Ta": 0.78, "Mn": 3.61, "Fe": 2.5}, "net_spin_moment_μB_per_formula_unit": 11.98}, "without_it_on_the_same_k_points": {"sizes_of_spin_moments_μB": {"Ta": 0.79, "Mn": 3.61, "Fe": 2.51}, "net_spin_moment_μB_per_formula_unit": 11.98}, "list_of_orders": [{"order": "parallel spins on Mn and Fe with Ta opposed", "energy_meV_per_magnetic_atom": 0}, {"order": "spins opposed in none of the Fe–Fe pairs at 2.39 Å, half at 2.41 Å and 1/4 of the Fe–Mn pairs at 2.81 Å", "energy_meV_per_magnetic_atom": 164}, {"order": "spins opposed in 2/3 of the Fe–Fe pairs at 2.39 Å, none at 2.41 Å and 1/3 of the Fe–Mn pairs at 2.81 Å", "energy_meV_per_magnetic_atom": 207}, {"order": "Fe opposed to Mn (spins opposed in none of the Fe–Fe pairs at 2.39 Å, none at 2.41 Å and all of the Fe–Mn pairs at 2.81 Å)", "energy_meV_per_magnetic_atom": 208}]}, "ground_state": {"method": "r²SCAN", "program": "dft", "energy_above_hull_meV_per_atom": 0}, "notes_on_the_results": {"notes": ["By their coarse meshes of k-points, the list's energies can be several meV off.", "The polarisation is averaged over about 0.1 eV, and is negative since it favours the minority spin.", "This is the lowest state found from 11 collinear starts. The list's distances and energies, per Mn or Fe atom, are from rougher runs with fewer k-points, on the structure relaxed from parallel spins. With the two compared states relaxed and with the full k-points, the best other state whose large spins aren't parallel lies 163 meV per Mn or Fe atom higher. The list leaves out further states, from +253 up."]}}